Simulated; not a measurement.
{"formula": "DyMoO4Cl", "space_group": "C2/m", "property": "point defect", "of": {"defect": "Pm on Dy's site"}, "method": {"name": "HSE06 supercell at one k-point, with the atoms held where r²SCAN left them after a search in PBEsol, and corrected for its size, with the 4f electrons of Pm held in the core, as many as Pm³⁺ has", "program": "VASP 6.6.1, with our DFT code for the band gap and the permittivities, and pydefect 0.10.1 for the correction", "known_error": "This sort of defect wasn't checked systematically, but donors' levels deeper than 0.1 eV were 0.3 eV from measured ones on average, and anion vacancies' 0.5 eV; any level at which the 4f shell of Pm gains or loses an electron is missing, and so is any charge that needs one."}, "notes": ["Charges from +2 to −2 were calculated, in a supercell of 56 atoms whose images lie 9.9 Å apart. There, at one mean-value k-point, away from Γ, VASP relaxed 17 defect structures with PBEsol, and then, with r²SCAN, the best at each charge that the defect held. A relaxation stops, often at its first step in the second functional, once it is predicted to gain under 4 meV more in the first or 8 meV in the second, and that gain is counted. One that runs out of steps may have up to 50 meV left. The size correction (after Kumagai and Oba) uses a static permittivity of 8.2 to 9.9 by axis.", "An electron that might trap itself beside it wasn't sought.", "The remaining notes are on the crystal's structure and ground state.", "Dy is calculated as trivalent, with its 4f electrons held in the core, so their moment and levels are left out. Its PAW file is pslibrary's, regenerated with an added f projector that was set by agreement with VASP.", "The gap in r²SCAN is usually too narrow, but the 4f levels that are left out, above all Pr's and Tb's, can really lie inside a wide gap, and make the real one narrower still."], "caution": "Some of these results are doubtful; see the notes after them.", "structure": {"cell": {"a": 10.223, "b": 7.224, "c": 6.82, "beta": 107.25}, "sites": [["Dy", "4i", 0.2229, 0, 0.1105], ["Mo", "4i", 0.3625, 0, 0.7315], ["O", "4i", 0.2953, 0, 0.4654], ["O", "4i", 0.4584, 0, 0.2007], ["O", "8j", 0.1997, 0.3106, 0.1529], ["Cl", "4i", 0.0092, 0, 0.7636]], "relaxed_in": "r²SCAN", "starting_structure": "a calculated one from the Materials Project"}, "values": {"stable_charges": null, "transition_levels": null}, "ground_state": {"method": "r²SCAN", "program": "our DFT code", "energy_above_hull_meV_per_atom": 0, "magnetic_order_without_4f_moments": "none"}, "notes_on_the_results": {"notes": ["VASP then ran HSE06 on two of the defect's structures and on the perfect cell, with the atoms held. Those are the states that were stable in r²SCAN or might become so, and the hybrid hasn't tested any other charge. The valence-band top is the perfect cell's highest level, moved by r²SCAN's step from its k-point to the true top, and the gap of 3.8 eV is HSE06's by our DFT code. The 4f electrons of Dy are held in the core, so any band edge, level or trapping that they would bring is left out.", "Its levels in HSE06 aren't settled, since the study in r²SCAN, with self-interaction taken out, traps a hole on it, and the hybrid binds it less than that study does, and by under 0.6 eV if at all, on a structure from that study.", "Counting from the valence-band top, the study from r²SCAN's energies, in the same gap, has (+1/0) at 0.90 eV. That study's energy at a charge of +1 isn't plain r²SCAN's, whose self-interaction tends to spread a carrier. The trapped hole's energy is taken from its orbital, as calculated in the same structure without that carrier. Not all of that study's levels are settled.", "These further numbers aren't settled. By HSE06's own states, at +1 and 0, (+1/0) lies 0.29 eV above the valence-band top."]}, "run_times": {"this_property": ["Our DFT code, r²SCAN single point (14 atoms, 48 k-points): 18 s on 4 vCPUs (Intel Xeon).", "Our DFT code, HSE06 single point with band energies (14 atoms, 48 k-points, bands at 5 k-points): 2.0 min on 16 vCPUs (Intel Xeon).", "Our DFT code, r²SCAN single point with band energies (14 atoms, 84 k-points, bands at 4 k-points): 22 s on 4 vCPUs (Intel Xeon).", "Our DFT code, r²SCAN DFPT Γ-point phonons, permittivity and Born charges with their ground state (14 atoms, 48 k-points): 9.4 min on 16 vCPUs (Intel Xeon).", "pydefect, finite-size charge corrections, 21 runs: 2 to 4 s each on 4 vCPUs, summing to 50 s.", "Its runs, timed or not, include those on the perfect crystal, and the semilocal search for the defect's structures."]}}